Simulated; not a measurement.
{"formula": "Y5AsS4", "space_group": "Immm", "property": "optical response and colour of a metal", "method": {"name": "r²SCAN", "program": "dft", "known_error": "In our tests on 21 metals, its reflectance near 633 nm missed the measured one by 4 percentage points in the median, but by 19 to 28 in copper, TiN and AuAl₂, and in an earlier test by 38 in VN."}, "notes": ["The spectrum is that of independent particles, without local fields or spin–orbit coupling. The free electrons' damping isn't calculated, but taken as 0.1 eV. The transitions between bands are smeared by 0.1 eV, and their lifetimes, which would smooth peaks and dips, are left out.", "A reflectance is a flat surface's at normal incidence, and the colour is that of its mirror reflection in daylight. They and ε are means over polarisations. The film is free-standing and has that mean ε, and the sunlight is AM1.5G. The sphere is far smaller than the wavelength, and a value for a range is a mean over photon energy. The dip is the lowest clear local minimum from 390 to 750 nm, and its place is only rough.", "The lowest plasmon is taken as the first energy at which ε₁ rises through zero with an ε₂ under 2, or under 5 if that zero is sharp. The strongest peak of energy loss can lie far higher."], "structure": {"cell": {"a": 3.97, "b": 5.586, "c": 19.679}, "sites": [["Y", "2a", 0, 0, 0], ["Y", "4i", 0, 0, 0.2004], ["Y", "4i", 0, 0, 0.3975], ["As", "2d", 0.5, 0, 0.5], ["S", "4j", 0.5, 0, 0.101], ["S", "4j", 0.5, 0, 0.2985]], "relaxed_in": "r²SCAN", "starting_structure": "a calculated one from the Alexandria database"}, "values": {"unscreened_plasma_energy_of_free_electrons_eV": 5.69, "least_unscreened_plasma_energy_over_polarisations_eV": 5.1, "polarisation_of_plasmon_and_onset": "along b", "lowest_plasmon_eV": 2.4, "interband_onset_eV": null, "width_of_clear_window_above_plasmon_eV": 0.0, "reflectance_percent": {"450 nm": 10, "550 nm": 42, "633 nm": 77, "650 nm": 79}, "permittivity_at_633_nm": {"ε1": -4.1, "ε2": 1.4}, "dip_in_reflectance": {"wavelength_nm": 480, "reflectance_percent": 8}, "interband_ε2": {"0.5 eV": 21, "0.75 eV": 5.7, "1 eV": 2.6, "1.25 eV": 1.6, "1.5 eV": 1.2, "2 eV": 0.99, "3 eV": 2.3, "5 eV": 4.7}, "plasmonic_quality_−ε1/ε2_at_633_nm": 2.8, "colour_CIELAB": {"L*": 73, "a*": 23, "b*": 60, "C*": 64}, "sunlight_absorbed_by_an_opaque_piece_percent": 32, "daylight_through_a_10_nm_film_percent": 84, "width_of_hyperbolic_range_eV": 0.0, "absorption_of_a_small_sphere_in_water_um2_per_um3": {"400 to 700 nm": 45, "700 to 1350 nm": 5.1}, "mean_interband_ε2_from_800_to_2500_nm": 4.5}, "ground_state": {"method": "r²SCAN", "program": "dft", "energy_above_hull_meV_per_atom": 3, "magnetic_order": "none"}, "notes_on_the_results": {"notes": ["The free electrons' plasma energy is 5.69 eV (5.7 along a, 6.2 along b and 5.1 along c). The plasmon is given for light polarised along b, where the crystal conducts best. With the transitions between bands, the lowest plasmon lies at 2.40 eV, where that polarisation's ε₁ rises through zero and ε₂, with the free electrons' part, is 1.3. By axis, the lowest plasmons are: 2.38 eV along a, 2.40 eV along b and 2.44 eV along c.", "For light polarised along b, the ε₂ of the transitions between bands is already over 1 at 0.3 eV, the lowest energy that is looked at, so no onset is given. But it falls under 1 higher up. Counting only energies below 5 eV, it stays there longest from 1.45 eV, and that stretch ends at 2.32 eV. It is over 1 at the plasmon, so no clear window, in which it would stay under 1, opens there.", "Between 0.5 and 5 eV, a small sphere of it in water absorbs with its most prominent peak at 2.01 eV, where its cross-section for each volume is 153 μm² per μm³ and ε is −3.3 + 1.3i for the polarisation that absorbs most. The sphere's plasmon needs ε₁ near −3.5 and a small ε₂.", "From 2.38 eV to 2.44 eV, ε₁ is negative for one polarisation and positive for another. But to count as hyperbolic it has to be larger in size than ε₂ in both, and no such range is 0.05 eV wide. Within that stretch it comes nearest at 2.42 eV, where ε is 0.27 + 1.7i along a, 0.16 + 1.3i along b and −0.17 + 1.3i along c."]}, "run_times": {"this_property": ["r²SCAN single point with independent-particle optics (10 atoms, 336 k-points, 87 empty bands): 87 min on 4 vCPUs (AMD EPYC)."]}}